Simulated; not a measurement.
{"formula": "Pb3ZrTi2O9", "space_group": "Cm", "property": "elastic stiffness", "method": {"name": "r²SCAN, from the stresses under strains of about 1% with the atoms relaxed, at 0 K", "program": "dft", "known_error": "In our tests of r²SCAN on semiconductors and insulators without moments, the bulk modulus was typically 6% from the measured one (167 crystals), and the shear modulus 4%, mostly too high (57)."}, "notes": ["The constants are the independent ones, in Voigt's notation, with x along a and y in the plane of a and b.", "The first three moduli are a polycrystal's, as Hill's means of Reuss's and Voigt's bounds, and they give the sound speeds and the Debye temperature. The hydrostatic bulk modulus is a single crystal's, in the limit of zero pressure. The minimum conductivity is Cahill's estimate of what vibrations alone would carry in the same solid fully disordered, at high temperature, and isn't the crystal's.", "An elastically stable crystal can still have unstable vibrations.", "The values leave out spin–orbit coupling.", "The remaining notes are on the crystal's structure and ground state.", "The gap in r²SCAN is typically 20 to 30% too narrow, by our tests."], "caution": "Some of these results are doubtful; see the notes after them.", "structure": {"cell": {"a": 10.277, "b": 5.603, "c": 7.035, "beta": 85.87}, "sites": [["Pb", "2a", 0, 0, 0], ["Pb", "2a", 0.3346, 0, 0.3257], ["Pb", "2a", 0.6577, 0, 0.6918], ["Zr", "2a", 0.976, 0, 0.4957], ["Ti", "2a", 0.3055, 0, 0.8242], ["Ti", "2a", 0.6511, 0, 0.1651], ["O", "2a", 0.1192, 0, 0.6615], ["O", "2a", 0.4409, 0, -0.0332], ["O", "2a", 0.7878, 0, 0.3039], ["O", "4b", 0.0345, 0.2623, 0.297], ["O", "4b", 0.1962, 0.2527, -0.0254], ["O", "4b", 0.358, 0.2449, 0.6414]], "relaxed_in": "r²SCAN", "starting_structure": "a calculated one from the Materials Project"}, "values": {"bulk_modulus_GPa": 85.9, "shear_modulus_GPa": 38.7, "young_modulus_GPa": 101, "poisson_ratio": 0.3, "elastically_stable": true, "elastic_constants_GPa": {"C11": 119, "C12": 66.4, "C13": 65.4, "C22": 250, "C23": 77.7, "C33": 229, "C44": 69.1, "C55": 24.3, "C66": 44.5, "C15": -31.8, "C25": 12.1, "C35": -34.2, "C46": -5.3}, "density_g_per_cm3": 7.83, "hydrostatic_bulk_modulus_GPa": 58.8, "bulk_modulus_bounds_GPa": [58.8, 113], "shear_modulus_bounds_GPa": [24.0, 53.5], "universal_anisotropy_index": 7.1, "bulk_over_shear_modulus": 2.22, "young_moduli_along_x_y_z_GPa": [48.8, 126, 141], "linear_compressibilities_along_x_y_z_per_TPa": [14.6, -2.9, 5.39], "longitudinal_sound_speed_km_per_s": 4.19, "transverse_sound_speed_km_per_s": 2.22, "mean_sound_speed_km_per_s": 2.49, "debye_temperature_K": 311, "minimum_lattice_thermal_conductivity_W_per_m_K": 0.85}, "ground_state": {"method": "r²SCAN", "program": "dft", "energy_above_hull_meV_per_atom": 20, "magnetic_order": "none"}, "notes_on_the_results": {"notes": ["The crystal is so anisotropic that its polycrystal's moduli are only a rough guide."]}, "run_times": {"this_property": ["r²SCAN relaxation in a fixed cell for the elastic constants, 9 runs (15 atoms, 90 k-points): from 17 s (5 steps) to 39 s (7 steps) on 16 vCPUs (AMD EPYC), summing to 4.4 min."]}}